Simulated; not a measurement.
{"material": "amorphous SiO₂/largely crystalline HfO₂ with an oxide layer of 50% Gd and 50% Nb", "family": "dipole layers between amorphous silica and largely crystalline hafnia", "design": {"dopant": "Nb", "codopant": "Gd", "share": 50}, "added_cations_1e14_per_cm2": {"Gd": 3.63, "Nb": 3.63}, "method": "Learned potentials made this structure. NEP89 quenched the two films, and PET-MAD relaxed them, and then, with every mass set to 25 u, melted the middle of the stack at 5000 K, held it at 3200 K for 4.5 ps, cooled it to 1400 K in 9 ps and then to 100 K, and relaxed it. r²SCAN in VASP at 420 eV (PAW, Γ point, dipole correction) then relaxed it for up to 12 steps, towards 0.12 eV/Å. Atoms tagged 0 stayed where the potentials put them, and those tagged 2 moved as one body. A threshold shift is the vacuum step of a blank, which is the same stack with a layer of HfO₂, less this stack's. The learned potential is poor for open 4f shells, so it melted Y in place of Gd, and only the DFT relaxation tells the two apart. There Gd is trivalent, with its 4f electrons held in the core, so their levels are left out of the gap. Our DFT code has no PAW file of Eu, Gd or Yb with 4f in the core, so VASP calculated these cells. The undoped ones are our DFT code's.", "check_against_measurements": "This method missed its check: for six elements, differences between mean shifts were 0.32 V off, where 0.25 was allowed and predicting no change gives 0.44. That supports a large change's direction, and not its size. The other quantities are unchecked. Measured with Gd alone, in other stacks: about −0.35 V from a cap of unknown dose, though +0.11 V without the gate's silicon overlayer (Caraveo-Frescas et al., Applied Physics Letters, 2012). No measured shift was compared for Nb.", "limits": "There is no silicon channel, gate metal or fixed charge, and the layer was put at the interface by hand. The potentials have no explicit long-range electrostatics. PET-MAD's energies favour large dipoles more than r²SCAN's do, so it probably exaggerates differences between layers. The slab's free faces can set its gap. The melt's height is fixed by an assumed volume for each oxide, which the added thickness mostly repeats.", "note": "This is one small glass. Its step scatters from glass to glass by 0.6 to 1.2 V, depending on the layer, so only the mean of many is a prediction. A state's shares are of its weight inside VASP's PAW spheres, and another division would give other shares.", "zero_of_the_shifts": "The blank only adds HfO₂ to HfO₂, which should shift nothing, yet its vacuum step lies 0.26 ± 0.05 V from that of the stack with no layer, for an unknown cause. So the zero of these shifts is unsure by about that much, and those from the blank were mostly more negative than the measured ones. This layer's mean shift is negative from the blank and positive from the stack with no layer, so the calculation doesn't show which way it moves a threshold.", "threshold_shift_of_all_cells_V": {"mean": -0.213, "standard_error": 0.074, "cells": 127, "mean_from_the_stack_with_no_layer": 0.05}, "r2SCAN": {"vacuum_step_hafnia_less_silica_eV": -1.134, "slab_gap_eV": 3.112, "highest_filled_state_shares": {"O": 0.84, "Si": 0.0, "Hf": 0.04, "Gd": 0.12, "Nb": 0.0}, "lowest_empty_state_shares": {"O": 0.16, "Si": 0.01, "Hf": 0.0, "Gd": 0.0, "Nb": 0.82}, "threshold_shift_V": -0.235, "largest_force_left_eV_per_angstrom": 0.347, "dopants": {"Gd": {"effective_coordination_number": 5.66, "oxygen_bond_angstrom": 2.313, "share_of_its_oxygens_on_Si": 0.22, "share_of_its_oxygens_on_Hf": 0.89}, "Nb": {"effective_coordination_number": 4.79, "oxygen_bond_angstrom": 1.937, "share_of_its_oxygens_on_Si": 0.53, "share_of_its_oxygens_on_Hf": 0.37}}, "Si_O_Si_bridges": 40, "oxygens_on_one_Si": 16, "O_O_bonds": 0}, "structure_from_the_learned_potentials": {"cell_angstrom": [10.5, 10.5, 30.0], "elements": "O O Si O O O O Si Si O O Si O O O Si O O Si Si Si O O Si O O O Si O O Si Si O O O O O Si Si O O O Si Si O O Si O O Si O O O O O O O O O Si O Si Si O O O O Si Si O O Si Hf O O O Hf Hf O O O Hf O Hf O Hf Hf O O Hf Hf O O O O Hf O O O O Hf Hf O Hf Hf O O O O O O O O O Hf Hf Hf Hf O O O O O Hf O O Hf O O O O Hf O O O Hf Hf O O O Hf O O O O Gd O O Nb O O O Nb O Gd O O O Gd O O Nb Gd O O Nb O O", "tags": "100010111010110001101101111100110011101101010001000101011110010100001000112212121111212222222122211212122112112211121222122111111112122211221221111111111111111111111111", "positions_angstrom": [[0.291, 1.998, 10.885], [0.514, 7.755, 8.239], [7.578, 5.099, 6.278], [5.448, 2.96, 7.632], [7.328, 9.033, 11.249], [6.96, 9.418, 6.061], [5.167, 8.13, 12.156], [0.259, 3.187, 11.993], [2.026, 9.691, 10.347], [1.35, 4.02, 5.694], [8.841, 0.539, 11.482], [0.034, 3.964, 6.678], [0.401, 9.788, 10.414], [2.674, 8.404, 11.104], [3.249, 5.728, 5.924], [6.077, 6.374, 8.532], [7.47, 6.648, 5.704], [9.535, 6.059, 9.705], [10.007, 0.66, 10.402], [3.808, 7.034, 6.688], [6.048, 3.292, 10.809], [7.302, 4.308, 10.483], [5.039, 7.69, 5.859], [7.043, 4.734, 15.946], [1.593, 6.502, 12.806], [6.949, 0.53, 13.133], [6.083, 1.71, 10.359], [5.934, 8.43, 10.736], [6.71, 7.757, 7.965], [0.316, 5.029, 7.869], [5.3, 0.661, 9.401], [5.695, 1.562, 13.199], [4.504, 6.445, 8.062], [2.979, 3.756, 7.765], [6.458, 1.895, 17.499], [2.487, 0.488, 11.19], [8.392, 0.472, 15.951], [4.164, 3.02, 8.589], [8.643, 5.275, 10.845], [7.886, 0.056, 18.723], [4.05, 3.232, 5.441], [1.66, 5.985, 10.028], [5.555, 2.891, 6.026], [7.986, 10.018, 12.378], [9.461, 0.794, 8.872], [3.743, 1.508, 8.997], [9.966, 0.881, 7.342], [4.394, 0.702, 12.793], [0.534, 10.145, 7.03], [2.902, 4.169, 6.174], [2.411, 9.718, 8.769], [6.038, 6.914, 10.093], [6.595, 4.036, 5.514], [5.07, 9.643, 10.0], [0.008, 2.388, 7.066], [5.35, 1.94, 14.765], [0.529, 6.777, 19.422], [0.563, 9.454, 16.094], [3.655, 5.832, 11.742], [0.559, 6.25, 8.88], [9.084, 4.483, 6.112], [4.066, 1.244, 15.469], [1.488, 8.949, 7.684], [4.746, 3.826, 9.923], [8.576, 0.774, 6.532], [6.12, 1.372, 5.851], [6.996, 5.216, 7.813], [7.029, 0.372, 6.787], [2.049, 5.507, 11.552], [2.605, 8.134, 6.798], [6.599, 0.377, 8.411], [6.583, 7.89, 6.34], [9.45, 3.635, 20.295], [2.77, 9.031, 20.924], [6.473, 5.574, 24.551], [1.554, 0.326, 22.745], [4.052, 7.481, 20.374], [2.665, 9.073, 23.027], [0.625, 0.324, 13.348], [9.33, 3.825, 22.546], [5.773, 8.285, 17.332], [8.475, 1.808, 17.397], [8.295, 2.064, 20.981], [3.909, 3.738, 20.442], [4.03, 2.076, 24.515], [9.53, 7.516, 20.41], [0.078, 0.323, 24.132], [4.084, 0.327, 22.551], [9.279, 2.076, 24.506], [2.668, 2.076, 23.036], [7.914, 5.574, 23.023], [9.277, 5.579, 24.502], [6.474, 9.069, 24.551], [9.961, 1.69, 19.03], [1.221, 2.074, 24.559], [5.329, 0.32, 24.136], [4.081, 3.823, 22.552], [10.433, 9.307, 19.926], [3.96, 7.254, 14.631], [6.8, 3.822, 22.744], [1.742, 5.561, 18.331], [5.328, 7.321, 24.129], [6.646, 8.253, 14.629], [5.328, 3.822, 24.137], [7.916, 2.073, 23.029], [5.564, 4.226, 16.462], [9.78, 6.346, 14.652], [1.551, 3.824, 22.746], [7.1, 5.463, 14.518], [3.157, 3.952, 18.556], [9.328, 7.323, 22.54], [6.801, 0.322, 22.742], [0.722, 4.038, 19.539], [0.047, 2.895, 13.561], [10.153, 0.388, 15.132], [0.076, 3.824, 24.134], [6.765, 8.854, 19.04], [2.664, 5.576, 23.029], [1.22, 5.576, 24.553], [9.332, 0.328, 22.544], [5.938, 6.999, 19.853], [4.079, 7.321, 22.545], [6.473, 2.07, 24.555], [3.595, 0.355, 20.253], [4.4, 10.14, 15.657], [8.294, 3.798, 18.719], [9.101, 0.297, 20.313], [8.5, 5.526, 20.739], [8.163, 3.507, 16.008], [3.148, 5.596, 20.863], [3.7, 1.978, 16.877], [0.076, 7.323, 24.126], [7.989, 9.073, 20.898], [1.547, 7.324, 22.734], [4.031, 9.072, 24.502], [7.914, 9.073, 23.021], [8.142, 7.023, 13.768], [5.068, 9.458, 19.904], [6.798, 7.323, 22.734], [1.222, 9.071, 24.551], [7.222, 5.577, 19.011], [9.28, 9.074, 24.497], [4.029, 5.576, 24.507], [10.447, 1.95, 16.377], [8.822, 9.089, 13.432], [1.396, 8.752, 18.295], [2.662, 1.378, 14.67], [9.624, 4.233, 11.568], [5.169, 8.411, 15.604], [2.696, 2.141, 20.948], [1.697, 3.965, 11.79], [5.6, 4.32, 19.343], [3.491, 7.503, 12.635], [2.343, 0.27, 18.727], [1.455, 2.37, 18.057], [8.276, 7.45, 18.879], [1.102, 4.312, 16.872], [7.414, 5.825, 17.077], [10.177, 4.114, 15.283], [8.175, 6.352, 11.96], [3.084, 7.237, 18.7], [2.465, 0.268, 13.077], [1.064, 7.595, 14.908], [1.421, 6.967, 16.854], [4.738, 1.949, 19.548], [5.089, 2.982, 17.833], [5.897, 3.008, 12.423], [2.501, 8.99, 13.659]]}, "structure_after_r2SCAN": {"cell_angstrom": [10.5, 10.5, 30.0], "elements": "O O Si O O O O Si Si O O Si O O O Si O O Si Si Si O O Si O O O Si O O Si Si O O O O O Si Si O O O Si Si O O Si O O Si O O O O O O O O O Si O Si Si O O O O Si Si O O Si Hf O O O Hf Hf O O O Hf O Hf O Hf Hf O O Hf Hf O O O O Hf O O O O Hf Hf O Hf Hf O O O O O O O O O Hf Hf Hf Hf O O O O O Hf O O Hf O O O O Hf O O O Hf Hf O O O Hf O O O O Gd O O Nb O O O Nb O Gd O O O Gd O O Nb Gd O O Nb O O", "tags": "100010111010110001101101111100110011101101010001000101011110010100001000112212121111212222222122211212122112112211121222122111111112122211221221111111111111111111111111", "positions_angstrom": [[0.188, 2.025, 10.924], [0.514, 7.755, 8.239], [7.578, 5.099, 6.278], [5.448, 2.96, 7.632], [7.155, 9.018, 11.597], [6.96, 9.418, 6.061], [4.991, 8.065, 12.167], [0.171, 3.244, 11.981], [2.003, 9.679, 10.366], [1.35, 4.02, 5.694], [8.686, 0.56, 11.339], [0.034, 3.964, 6.678], [0.371, 9.823, 10.442], [2.555, 8.436, 11.21], [3.249, 5.728, 5.924], [6.077, 6.374, 8.532], [7.47, 6.648, 5.704], [9.545, 6.076, 9.662], [9.963, 0.671, 10.398], [3.808, 7.034, 6.688], [6.036, 3.402, 10.741], [7.304, 4.385, 10.395], [5.039, 7.69, 5.859], [6.84, 5.428, 15.698], [1.472, 6.481, 12.795], [6.947, 0.886, 13.125], [6.081, 1.805, 10.329], [5.823, 8.428, 10.827], [6.71, 7.757, 7.965], [0.316, 5.029, 7.869], [5.315, 0.702, 9.412], [5.643, 1.84, 13.185], [4.504, 6.445, 8.062], [2.979, 3.756, 7.765], [6.318, 2.649, 17.259], [2.459, 0.54, 11.141], [8.381, 1.359, 15.668], [4.164, 3.02, 8.589], [8.62, 5.357, 10.801], [7.743, 0.862, 18.454], [4.05, 3.232, 5.441], [1.657, 5.965, 10.021], [5.555, 2.891, 6.026], [7.872, 10.261, 12.438], [9.461, 0.794, 8.872], [3.743, 1.508, 8.997], [9.966, 0.881, 7.342], [4.404, 0.886, 12.765], [0.534, 10.145, 7.03], [2.902, 4.169, 6.174], [2.411, 9.718, 8.769], [6.025, 6.97, 10.092], [6.595, 4.036, 5.514], [5.1, 9.71, 10.075], [0.008, 2.388, 7.066], [5.217, 2.308, 14.686], [0.356, 7.638, 19.185], [0.428, 10.458, 16.081], [3.596, 5.79, 11.821], [0.559, 6.25, 8.88], [9.084, 4.483, 6.112], [3.836, 1.756, 15.351], [1.488, 8.949, 7.684], [4.722, 3.898, 9.873], [8.576, 0.774, 6.532], [6.12, 1.372, 5.851], [6.996, 5.216, 7.813], [7.029, 0.372, 6.787], [2.016, 5.504, 11.555], [2.605, 8.134, 6.798], [6.599, 0.377, 8.411], [6.583, 7.89, 6.34], [9.234, 4.468, 20.036], [2.607, 9.852, 20.652], [6.288, 6.416, 24.268], [1.369, 1.168, 22.462], [3.861, 8.303, 20.089], [2.48, 9.915, 22.744], [0.605, 0.371, 13.372], [9.146, 4.666, 22.263], [5.704, 8.986, 17.146], [8.328, 2.63, 17.173], [8.061, 2.901, 20.72], [3.754, 4.6, 20.173], [3.845, 2.918, 24.232], [9.341, 8.34, 20.141], [-0.107, 1.164, 23.849], [3.899, 1.168, 22.268], [9.094, 2.917, 24.223], [2.483, 2.917, 22.753], [7.73, 6.415, 22.74], [9.092, 6.42, 24.219], [6.289, 9.911, 24.268], [9.763, 2.553, 18.871], [1.036, 2.916, 24.276], [5.144, 1.162, 23.853], [3.896, 4.665, 22.269], [10.215, 10.143, 19.732], [3.995, 7.385, 14.699], [6.615, 4.663, 22.461], [1.522, 6.436, 18.018], [5.143, 8.162, 23.846], [6.378, 8.878, 14.394], [5.144, 4.664, 23.854], [7.731, 2.914, 22.746], [5.368, 4.876, 16.163], [9.421, 6.945, 14.436], [1.366, 4.666, 22.462], [6.748, 6.047, 14.23], [2.974, 4.788, 18.324], [9.143, 8.164, 22.257], [6.616, 1.164, 22.458], [0.481, 4.954, 19.261], [-0.096, 2.98, 13.565], [10.176, 1.395, 14.963], [-0.109, 4.665, 23.851], [6.613, 9.675, 18.832], [2.48, 6.417, 22.746], [1.035, 6.418, 24.27], [9.147, 1.169, 22.261], [5.752, 7.823, 19.616], [3.894, 8.163, 22.262], [6.288, 2.912, 24.272], [3.459, 1.185, 20.036], [4.036, 10.643, 15.611], [8.095, 4.639, 18.461], [8.9, 1.137, 20.071], [8.289, 6.358, 20.479], [8.045, 4.296, 15.78], [2.989, 6.441, 20.609], [3.469, 2.652, 16.655], [-0.109, 8.165, 23.843], [7.778, 9.903, 20.635], [1.362, 8.166, 22.451], [3.846, 9.913, 24.218], [7.73, 9.914, 22.738], [7.811, 7.485, 13.45], [4.885, 10.28, 19.608], [6.614, 8.165, 22.451], [1.037, 9.912, 24.268], [7.021, 6.41, 18.738], [9.095, 9.916, 24.214], [3.844, 6.418, 24.224], [10.325, 2.867, 16.286], [8.79, 9.424, 13.479], [1.239, 9.624, 18.094], [2.514, 1.884, 14.388], [9.558, 4.33, 11.616], [4.952, 8.922, 15.483], [2.524, 3.001, 20.669], [1.626, 3.962, 11.801], [5.423, 5.143, 19.044], [3.342, 7.442, 12.843], [2.203, 1.133, 18.549], [1.294, 3.215, 17.965], [8.097, 8.254, 18.609], [1.021, 5.159, 16.573], [7.108, 6.591, 16.788], [10.131, 4.877, 14.995], [8.144, 6.495, 11.817], [2.937, 8.012, 18.384], [2.486, 0.401, 13.037], [0.381, 8.649, 14.701], [1.054, 7.843, 16.593], [4.617, 2.773, 19.38], [4.888, 3.706, 17.584], [5.845, 3.233, 12.348], [2.512, 9.143, 13.769]]}, "run_times": ["melt and quench of 2 cells with the learned potential PET-MAD, 64 runs (168 atoms): 2,176 to 6,065 s each on 4 vCPUs (AMD EPYC, Intel Xeon).", "r²SCAN relaxation in VASP, 128 runs (168 atoms): 936 to 8,833 s each on 16 vCPUs (AMD EPYC, Intel Xeon).", "HSE06 single point in VASP, 4 runs (168 atoms): 1,689 to 2,091 s each on 16 vCPUs (AMD EPYC)."]}